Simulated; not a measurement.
{"material": "amorphous SiO₂/largely crystalline HfO₂ with an oxide layer of 75% Ta and 25% Pm", "family": "dipole layers between amorphous silica and largely crystalline hafnia", "design": {"dopant": "Pm", "codopant": "Ta", "share": 75}, "added_cations_1e14_per_cm2": {"Pm": 1.81, "Ta": 5.44}, "method": "Learned potentials made this structure. NEP89 quenched the two films, and PET-MAD relaxed them, and then, with every mass set to 25 u, melted the middle of the stack at 5000 K, held it at 3200 K for 4.5 ps, cooled it to 1400 K in 9 ps and then to 100 K, and relaxed it. r²SCAN in our DFT code at 500 eV (PAW, Γ point, dipole correction) then relaxed it for up to 12 steps, towards 0.12 eV/Å. Atoms tagged 0 stayed where the potentials put them, and those tagged 2 moved as one body. The undoped stacks' and crystalline oxides' values were calculated beforehand in our DFT code, with the same PAW files. A threshold shift is the vacuum step of a blank, which is the same stack with a layer of HfO₂, less this stack's. The learned potential is poor for open 4f shells, so it melted La in place of Pm, and only the DFT relaxation tells the two apart. There Pm is trivalent, with its 4f electrons held in the core, so their levels are left out of the gap.", "check_against_measurements": "This method missed its check: for six elements, differences between mean shifts were 0.32 V off, where 0.25 was allowed and predicting no change gives 0.44. That supports a large change's direction, and not its size. The other quantities are unchecked. No measured shift was compared for Pm.", "limits": "There is no silicon channel, gate metal or fixed charge, and the layer was put at the interface by hand. The potentials have no explicit long-range electrostatics. PET-MAD's energies favour large dipoles more than r²SCAN's do, so it probably exaggerates differences between layers. The slab's free faces can set its gap. The melt's height is fixed by an assumed volume for each oxide, which the added thickness mostly repeats.", "note": "This is one small glass. Its step scatters from glass to glass by 0.6 to 1.2 V, depending on the layer, so only the mean of many is a prediction. A state's shares are as our DFT code divides it among the atoms, and another division would give other shares.", "caution": "Some of these results are doubtful; see the notes after them.", "zero_of_the_shifts": "The blank only adds HfO₂ to HfO₂, which should shift nothing, yet its vacuum step lies 0.26 ± 0.05 V from that of the stack with no layer, for an unknown cause. So the zero of these shifts is unsure by about that much, and those from the blank were mostly more negative than the measured ones. This layer's mean shift is negative from the blank and positive from the stack with no layer, so the calculation doesn't show which way it moves a threshold.", "threshold_shift_of_all_cells_V": {"mean": -0.23, "standard_error": 0.068, "cells": 128, "mean_from_the_stack_with_no_layer": 0.035}, "r2SCAN": {"vacuum_step_hafnia_less_silica_eV": -1.534, "slab_gap_eV": 4.237, "highest_filled_state_shares": {"O": 0.95, "Si": 0.01, "Hf": 0.01, "Ta": 0.03, "Pm": 0.0}, "lowest_empty_state_shares": {"O": 0.38, "Si": 0.0, "Hf": 0.62, "Ta": 0.0, "Pm": 0.0}, "threshold_shift_V": 0.431, "largest_force_left_eV_per_angstrom": 0.087, "dopants": {"Pm": {"effective_coordination_number": 4.17, "oxygen_bond_angstrom": 2.305, "share_of_its_oxygens_on_Si": 0.62, "share_of_its_oxygens_on_Hf": 0.0}, "Ta": {"effective_coordination_number": 4.92, "oxygen_bond_angstrom": 1.93, "share_of_its_oxygens_on_Si": 0.27, "share_of_its_oxygens_on_Hf": 0.46}}, "Si_O_Si_bridges": 43, "oxygens_on_one_Si": 10, "O_O_bonds": 0}, "structure_from_the_learned_potentials": {"cell_angstrom": [10.5, 10.5, 30.0], "elements": "O Si O Si O O Si Si O Si O Si O O O O Si O O O O Si Si O O O Si O O O O O Si O O O O Si O O O O Si O O Si Si Si O O O Si O O Si O O O O O O Si Si O O O O O Si Si Si Si O O O O O Hf O Hf O Hf O O O O Hf O O O Hf O O O Hf Hf O O O O O Hf O O O Hf O O O O O Hf Hf Hf Hf Hf Hf O O Hf O O O O Hf Hf O Hf O O Hf O Hf O O O O Hf Hf Hf O O O O Ta Ta O O O O Ta O O O O Ta O O O O O O O O Pm Pm O Ta Ta O", "tags": "11000111100000111010100001100110101010001001010000001100100111111111110012121112111122121221121111122122122212211212212221221212222211112212121111111111111111111111111111", "positions_angstrom": [[2.636, 10.354, 13.396], [7.85, 1.142, 10.52], [5.775, 4.204, 5.691], [0.482, 7.724, 6.334], [7.397, 4.171, 7.701], [2.927, 3.543, 9.991], [5.282, 1.471, 14.208], [1.706, 7.247, 12.492], [7.322, 7.793, 10.022], [7.151, 4.893, 6.254], [1.87, 5.605, 8.57], [2.647, 4.184, 8.58], [4.549, 8.046, 6.592], [10.038, 4.964, 7.566], [7.106, 2.502, 9.851], [5.9, 5.809, 11.074], [5.856, 7.004, 10.052], [0.224, 9.252, 5.79], [4.647, 8.077, 10.273], [6.677, 8.81, 7.705], [6.122, 2.891, 14.275], [1.114, 0.074, 6.243], [10.056, 5.0, 5.935], [2.691, 8.866, 8.496], [0.391, 0.531, 7.611], [0.964, 4.1, 11.623], [2.373, 3.343, 11.472], [0.072, 7.45, 7.91], [1.223, 1.496, 5.462], [10.124, 5.786, 10.005], [7.712, 1.318, 12.118], [8.544, 4.627, 5.43], [3.194, 8.753, 10.106], [0.797, 4.043, 5.454], [2.178, 1.791, 11.776], [3.434, 2.932, 5.746], [7.028, 10.369, 9.941], [5.918, 7.465, 7.223], [4.088, 4.281, 7.845], [10.306, 6.548, 5.452], [2.744, 6.208, 13.106], [8.363, 1.619, 7.796], [0.286, 5.98, 8.59], [8.866, 4.661, 11.998], [2.669, 10.062, 6.296], [1.866, 9.542, 14.542], [9.507, 0.617, 8.418], [7.537, 9.067, 9.051], [5.611, 6.534, 8.516], [2.092, 7.518, 6.282], [8.942, 9.605, 8.523], [4.738, 3.371, 6.648], [6.46, 0.358, 14.278], [9.418, 1.115, 9.998], [7.131, 2.637, 8.186], [1.788, 3.089, 7.708], [0.254, 6.495, 12.33], [5.706, 2.26, 7.419], [6.842, 6.506, 6.286], [4.978, 5.19, 14.068], [4.631, 1.291, 12.691], [7.914, 0.359, 13.514], [3.466, 4.879, 13.671], [5.73, 8.716, 17.173], [3.593, 3.93, 12.348], [2.145, 7.895, 11.059], [4.162, 1.565, 15.373], [3.341, 10.22, 10.798], [3.236, 0.627, 12.145], [10.261, 5.167, 11.488], [1.808, 2.898, 6.07], [3.081, 8.616, 6.93], [8.454, 9.406, 13.194], [2.0, 9.017, 24.566], [5.3, 2.667, 20.001], [5.501, 9.015, 24.562], [8.269, 8.18, 16.024], [0.263, 6.695, 20.436], [9.944, 8.379, 19.921], [3.751, 2.618, 24.128], [2.114, 2.655, 20.715], [3.696, 1.444, 20.298], [9.14, 0.129, 17.117], [3.8, 7.987, 18.829], [3.754, 4.087, 22.737], [7.253, 4.086, 22.746], [5.518, 4.134, 18.561], [2.009, 6.574, 24.51], [7.548, 8.206, 18.982], [0.25, 4.09, 22.749], [7.25, 2.613, 24.132], [5.528, 7.979, 20.659], [5.429, 0.248, 20.9], [9.0, 6.573, 24.517], [3.796, 6.666, 20.397], [0.455, 1.455, 20.433], [3.738, 10.467, 18.904], [1.431, 1.784, 16.179], [1.972, 5.373, 20.898], [2.004, 3.766, 24.558], [7.255, 1.361, 22.546], [5.437, 9.316, 19.138], [3.759, 6.616, 22.552], [0.243, 1.364, 22.551], [8.709, 5.955, 17.491], [5.503, 5.205, 23.034], [0.248, 9.336, 22.752], [7.254, 6.614, 22.555], [7.7, 3.234, 19.434], [3.749, 9.335, 22.745], [8.999, 3.765, 24.566], [9.016, 4.036, 18.105], [1.929, 4.066, 19.212], [3.752, 7.867, 24.138], [2.064, 9.197, 19.138], [0.25, 7.869, 24.145], [9.001, 5.206, 23.042], [2.047, 0.114, 20.9], [5.502, 1.322, 24.498], [7.251, 7.866, 24.142], [3.75, 1.361, 22.546], [8.996, 0.588, 20.696], [7.253, 9.333, 22.747], [5.502, 6.571, 24.511], [8.998, 9.853, 18.954], [0.249, 2.618, 24.136], [3.142, 2.53, 18.359], [5.502, 10.449, 23.029], [0.253, 6.616, 22.56], [8.999, 9.017, 24.57], [1.999, 10.453, 23.034], [5.498, 3.764, 24.558], [7.093, 6.646, 20.476], [4.678, 3.908, 16.708], [7.074, 0.242, 18.96], [8.949, 5.731, 20.833], [1.999, 1.326, 24.502], [8.999, 10.453, 23.035], [7.048, 1.609, 20.404], [2.004, 5.206, 23.036], [0.494, 5.594, 18.709], [8.997, 1.323, 24.509], [6.447, 5.904, 18.732], [5.534, 5.408, 20.976], [2.964, 2.843, 16.338], [6.288, 4.54, 15.415], [8.933, 1.289, 14.399], [7.098, 3.917, 17.065], [1.286, 8.273, 13.662], [2.026, 7.854, 20.607], [4.417, 7.954, 15.878], [3.747, 5.128, 19.052], [3.085, 6.544, 16.08], [0.222, 6.388, 15.507], [1.256, 7.978, 17.757], [7.343, 7.215, 17.245], [2.711, 3.95, 14.75], [5.012, 8.098, 14.261], [7.657, 5.235, 14.409], [0.013, 3.057, 19.296], [2.931, 9.202, 15.712], [5.923, 6.371, 16.215], [0.479, 0.133, 18.92], [1.835, 4.35, 17.132], [9.059, 7.371, 14.057], [6.713, 4.085, 12.145], [0.516, 10.164, 15.112], [1.379, 6.3, 16.865], [10.056, 1.178, 15.923], [9.572, 2.892, 16.642]]}, "structure_after_r2SCAN": {"cell_angstrom": [10.5, 10.5, 30.0], "elements": "O Si O Si O O Si Si O Si O Si O O O O Si O O O O Si Si O O O Si O O O O O Si O O O O Si O O O O Si O O Si Si Si O O O Si O O Si O O O O O O Si Si O O O O O Si Si Si Si O O O O O Hf O Hf O Hf O O O O Hf O O O Hf O O O Hf Hf O O O O O Hf O O O Hf O O O O O Hf Hf Hf Hf Hf Hf O O Hf O O O O Hf Hf O Hf O O Hf O Hf O O O O Hf Hf Hf O O O O Ta Ta O O O O Ta O O O O Ta O O O O O O O O Pm Pm O Ta Ta O", "tags": "11000111100000111010100001100110101010001001010000001100100111111111110012121112111122121221121111122122122212211212212221221212222211112212121111111111111111111111111111", "positions_angstrom": [[2.564, 10.443, 13.384], [7.826, 1.16, 10.508], [5.775, 4.204, 5.691], [0.482, 7.724, 6.334], [7.397, 4.171, 7.701], [2.9, 3.539, 9.987], [5.201, 1.615, 14.166], [1.588, 7.354, 12.465], [7.288, 7.808, 10.033], [7.151, 4.893, 6.254], [1.87, 5.605, 8.57], [2.647, 4.184, 8.58], [4.549, 8.046, 6.592], [10.038, 4.964, 7.566], [7.094, 2.527, 9.846], [5.892, 5.8, 11.073], [5.826, 7.003, 10.059], [0.224, 9.252, 5.79], [4.589, 8.049, 10.291], [6.677, 8.81, 7.705], [6.033, 3.048, 14.185], [1.114, 0.074, 6.243], [10.056, 5.0, 5.935], [2.691, 8.866, 8.496], [0.391, 0.531, 7.611], [0.935, 4.187, 11.618], [2.316, 3.385, 11.46], [0.072, 7.45, 7.91], [1.223, 1.496, 5.462], [10.096, 5.821, 9.994], [7.631, 1.39, 12.094], [8.544, 4.627, 5.43], [3.162, 8.779, 10.11], [0.797, 4.043, 5.454], [2.097, 1.834, 11.752], [3.434, 2.932, 5.746], [7.02, 10.381, 9.926], [5.918, 7.465, 7.223], [4.088, 4.281, 7.845], [10.306, 6.548, 5.452], [2.626, 6.289, 13.019], [8.363, 1.619, 7.796], [0.286, 5.98, 8.59], [8.834, 4.672, 11.976], [2.669, 10.062, 6.296], [1.76, 9.659, 14.521], [9.507, 0.617, 8.418], [7.537, 9.067, 9.051], [5.611, 6.534, 8.516], [2.092, 7.518, 6.282], [8.942, 9.605, 8.523], [4.738, 3.371, 6.648], [6.38, 0.504, 14.279], [9.398, 1.119, 10.002], [7.131, 2.637, 8.186], [1.788, 3.089, 7.708], [0.126, 6.596, 12.322], [5.706, 2.26, 7.419], [6.842, 6.506, 6.286], [4.839, 5.336, 14.035], [4.562, 1.376, 12.655], [7.825, 0.446, 13.498], [3.35, 4.981, 13.605], [5.602, 8.888, 17.094], [3.53, 3.984, 12.333], [2.039, 7.986, 11.032], [4.072, 1.737, 15.321], [3.326, 10.251, 10.798], [3.176, 0.684, 12.122], [10.213, 5.229, 11.486], [1.808, 2.898, 6.07], [3.081, 8.616, 6.93], [8.352, 9.489, 13.174], [1.829, 9.249, 24.478], [5.141, 2.856, 19.906], [5.329, 9.247, 24.474], [8.148, 8.257, 15.899], [0.109, 6.9, 20.345], [9.836, 8.608, 19.83], [3.58, 2.85, 24.041], [1.96, 2.854, 20.631], [3.531, 1.637, 20.193], [8.971, 0.201, 17.007], [3.642, 8.177, 18.716], [3.582, 4.319, 22.65], [7.082, 4.318, 22.659], [5.362, 4.326, 18.473], [1.838, 6.806, 24.423], [7.413, 8.411, 18.911], [0.079, 4.322, 22.662], [7.079, 2.845, 24.045], [5.368, 8.187, 20.562], [5.26, 0.452, 20.81], [8.829, 6.805, 24.43], [3.641, 6.875, 20.296], [0.291, 1.662, 20.35], [3.573, 10.652, 18.809], [1.308, 1.935, 16.111], [1.806, 5.585, 20.817], [1.833, 3.998, 24.47], [7.084, 1.593, 22.459], [5.276, 9.518, 19.042], [3.588, 6.848, 22.464], [0.072, 1.596, 22.464], [8.552, 6.13, 17.496], [5.332, 5.437, 22.947], [0.077, 9.568, 22.665], [7.082, 6.846, 22.468], [7.539, 3.447, 19.382], [3.578, 9.567, 22.658], [8.828, 3.997, 24.478], [8.868, 4.202, 18.046], [1.782, 4.262, 19.142], [3.581, 8.099, 24.051], [1.881, 9.392, 19.026], [0.079, 8.101, 24.058], [8.83, 5.438, 22.954], [1.876, 0.314, 20.803], [5.331, 1.554, 24.41], [7.08, 8.098, 24.055], [3.578, 1.593, 22.459], [8.834, 0.798, 20.616], [7.082, 9.565, 22.66], [5.331, 6.803, 24.424], [8.838, 10.056, 18.878], [0.078, 2.85, 24.048], [3.005, 2.713, 18.289], [5.33, 10.681, 22.941], [0.082, 6.848, 22.473], [8.828, 9.249, 24.482], [1.828, 10.685, 22.947], [5.327, 3.996, 24.471], [6.93, 6.844, 20.381], [4.544, 4.092, 16.622], [6.913, 0.45, 18.872], [8.79, 5.958, 20.754], [1.828, 1.558, 24.415], [8.828, 10.685, 22.948], [6.878, 1.808, 20.319], [1.833, 5.438, 22.948], [0.363, 5.788, 18.633], [8.826, 1.555, 24.422], [6.248, 6.117, 18.648], [5.373, 5.62, 20.894], [2.834, 3.004, 16.267], [6.167, 4.724, 15.33], [8.856, 1.406, 14.343], [6.962, 4.1, 16.985], [1.194, 8.373, 13.65], [1.877, 8.058, 20.498], [4.268, 8.093, 15.832], [3.591, 5.32, 18.979], [2.917, 6.698, 16.011], [0.043, 6.51, 15.421], [1.076, 8.146, 17.662], [7.205, 7.402, 17.176], [2.556, 4.091, 14.685], [4.786, 8.267, 14.196], [7.518, 5.427, 14.276], [-0.154, 3.282, 19.261], [2.795, 9.359, 15.735], [5.799, 6.533, 16.14], [0.32, 0.373, 18.808], [1.686, 4.513, 17.061], [8.959, 7.459, 13.994], [6.737, 4.121, 12.141], [0.406, 10.286, 15.074], [1.205, 6.46, 16.781], [9.94, 1.291, 15.882], [9.427, 2.985, 16.637]]}, "notes_on_the_results": {"known_limit": "Where our DFT code holds a lanthanide's 4f shell in the core, it uses pslibrary's PAW files with an added f projector. That projector was set by agreement with VASP, so a repeat in VASP isn't wholly independent. "}, "run_times": ["melt and quench of 2 cells with the learned potential PET-MAD, 64 runs (170 atoms): 2,063 to 6,745 s each on 4 vCPUs (AMD EPYC, Intel Xeon).", "r²SCAN relaxation in our DFT code, 128 runs (170 atoms): 132 to 729 s each on 16 vCPUs (AMD EPYC, Intel Xeon).", "HSE06 single point in our DFT code, 4 runs (170 atoms): 686 to 1,830 s each on 16 vCPUs (AMD EPYC, Intel Xeon)."]}